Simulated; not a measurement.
{"reaction": "SiMe3(CF3) → SiMe3 + CF3", "what": "Loss of CF3 from trimethyl(trifluoromethyl)silane as a radical, in the gas", "ligands": {"Me": "methyl", "CF3": "trifluoromethyl"}, "about": "Each species is calculated as one uncharged molecule in vacuum, in its lowest form found, whatever its form in a real solid, liquid or vapour. Molecules are chosen to fill series, and some have never been made.", "series": ["Loss of CF3 from MMe3(CF3) as a radical, in the gas", "Loss of X from SiMe3X as a radical, in the gas", "Loss of CF3 from Si(CF3)Z3 as a radical, in the gas"], "method": {"program": "The DFT code, in Gaussian basis sets, with all electrons and scalar relativity (X2C).", "structures": "Shapes, conformers and spins were searched with the learned potential OrbMol-v2. The lowest few of each spin were then relaxed in PBE0-D3(BJ), which also gave the harmonic vibrations. That used x2c-TZVPPall on C and H, and the energies' basis on other atoms.", "energies": "Single points on those structures, each with a search for lower electronic states, in x2c-TZVPPall (quadruple zeta from K on) with added diffuse functions, and with no counterpoise correction. Open shells are unrestricted, and so is a singlet where that lowers it. Each species has the spin that is lowest in ωB97M-V, which is the main method. ωB97M(2) is a double hybrid.", "CCSD(T)": "On restricted Hartree–Fock orbitals, in x2c-TZVPPall, plus MP2's change on going to x2c-QZVPPall with added diffuse functions. Hf to Hg instead have cc-pwCVTZ-PP and cc-pwCVQZ-PP, with core potentials. The valence is correlated, with any shells just under it, and the rest is frozen. It isn't extrapolated to a complete basis.", "thermal_terms": "An ideal gas at 1 bar, of rigid rotors with PBE0-D3(BJ)'s unscaled harmonic vibrations. The entropy of modes under about 100 cm⁻¹ is damped by Grimme's formula. Only one conformer counts, so entropies and free energies of floppy molecules are rough. All the methods share these terms, and the spin–orbit shift.", "charges_and_bond_orders": "Intrinsic charges and spin populations come from the DFT code's own form of intrinsic atomic orbitals, and bond orders are Wiberg–Mayer indices in similar orbitals.", "spin_orbit_coupling": "Only degenerate radicals' first-order lowering is counted, from their PBE0 orbitals, or for a free atom from the DFT code's built-in PBE atom."}, "check_against_measurements": "On 36 measured main-group bond enthalpies (nearly all to H, halogens or alkyls, and none of them to Ga or In), ωB97M-V is off by a mean of 10 kJ/mol (3.1%), and passes the marks that were set beforehand. Its changes between like molecules are 18% off, and 40 of the 40 clear ones have the right sign. The other methods' mean errors are PBE0-D3(BJ) 4.7% on 39, r²SCAN-D4 5.4% on 39, ωB97M(2) 3.3%, CCSD(T) 3.3% on 38. Cases that the two ωB97M functionals were probably fitted to don't count for those.", "check_of_the_search": "Of 139 random reactions that were searched again, with 2.5 times the effort and other random starts, 0 of 263 species and 2 of 32 saddles came out over 4 kJ/mol lower. The largest fall in a barrier was 41 kJ/mol (13%). The reaction enthalpies moved by a mean of 0.1 kJ/mol (0.04%). That leaves out 1 whose repeat hadn't ended.", "products_less_reactants": {"enthalpy_at_298_K_kJ_per_mol": {"ωB97M-V": 402.9, "PBE0-D3(BJ)": 365.5, "r²SCAN-D4": 358.6, "ωB97M(2)": 396.2, "CCSD(T)": 390.3}, "agreement": "The 5 values agree on its sign. They span 44 kJ/mol, or 11% of ωB97M-V's.", "its_parts_kJ_per_mol": {"ωB97M-V electronic energy": 410.5, "spin–orbit shift": 0.0, "PBE0-D3(BJ) zero-point energy": -8.6, "heating to 298 K": 0.9}, "PBE0-D3(BJ)_entropy_at_298_K_J_per_mol_K": 183, "ωB97M-V_Gibbs_energy_at_1_bar_kJ_per_mol": {"298 K": 348, "500 K": 310, "700 K": 273}, "D3(BJ)_dispersion's_part_of_PBE0's_value_kJ_per_mol": 8.7}, "the_broken_bond_in_PBE0-D3(BJ)": {"ligand": "CF3", "distances_Å": {"Si–C": 1.939}, "bond_order": 0.79, "relaxed_force_constant_N_per_m": 251, "ligand's_intrinsic_charge_e": -0.33, "ligand's_Bader_charge_e": -0.78, "electronic_energy_to_part_the_unrelaxed_fragments_kJ_per_mol": 400, "their_relaxation_afterwards_kJ_per_mol": {"the rest": -2, "the ligand": -25}}, "ceilings_on_the_rate": {"method": "A rough ceiling, as no path was searched: the equilibrium constant, times the rate at which the two products would rejoin if every collision of hard spheres 5 Å across did so, and at most kT/h. A barrier to rejoining, a change of spin or the need to line up makes the real rate lower, perhaps by powers of ten. It's the forward rate alone, in the high-pressure limit, so a small molecule at a reactor's pressure can be far slower, and a surface far faster. The rates aren't checked against measurements, and an error of 10 kJ/mol changes one 8-fold at 300 °C. The methods share their entropies, whose error can be tenfold too, and isn't in the spread.", "200 °C": {"log10_of_the_rate_per_s": {"ωB97M-V": -25.0, "PBE0-D3(BJ)": -20.9, "r²SCAN-D4": -20.1, "ωB97M(2)": -24.3, "CCSD(T)": -23.6}, "spread_across_methods_in_powers_of_ten": 4.9, "in_ωB97M-V": {"set_by": "the products' parting", "ΔH_kJ_per_mol": 401, "log10_of_the_prefactor_of_exp(−ΔH/RT)_per_s": 19.2}}, "300 °C": {"log10_of_the_rate_per_s": {"ωB97M-V": -17.3, "PBE0-D3(BJ)": -13.9, "r²SCAN-D4": -13.2, "ωB97M(2)": -16.7, "CCSD(T)": -16.1}, "spread_across_methods_in_powers_of_ten": 4.0, "in_ωB97M-V": {"set_by": "the products' parting", "ΔH_kJ_per_mol": 399, "log10_of_the_prefactor_of_exp(−ΔH/RT)_per_s": 19.1}}, "400 °C": {"log10_of_the_rate_per_s": {"ωB97M-V": -11.8, "PBE0-D3(BJ)": -8.9, "r²SCAN-D4": -8.4, "ωB97M(2)": -11.3, "CCSD(T)": -10.9}, "spread_across_methods_in_powers_of_ten": 3.4, "in_ωB97M-V": {"set_by": "the products' parting", "ΔH_kJ_per_mol": 398, "log10_of_the_prefactor_of_exp(−ΔH/RT)_per_s": 19.0}}}, "species": [{"species": "SiMe3(CF3)", "name": "trimethyl(trifluoromethyl)silane", "formula": "C4H9F3Si", "spin": "singlet", "starts_relaxed": {"by the learned potential": 16, "by DFT, until clearly higher": 1}, "in_PBE0-D3(BJ)": {"bonds_to_the_centre": [{"ligand": "Me", "count": 3, "distances_Å": {"Si–C": 1.863}, "bond_order": 0.91, "relaxed_force_constant_N_per_m": 295, "ligand's_intrinsic_charge_e": -0.27}, {"ligand": "CF3", "count": 1, "distances_Å": {"Si–C": 1.939}, "bond_order": 0.79, "relaxed_force_constant_N_per_m": 251, "ligand's_intrinsic_charge_e": -0.33}], "angles_degrees": {"C–Si–C": [106, 113]}, "centre's_charge_e": {"intrinsic": 1.14, "Bader": 2.83}, "dipole_moment_D": 3.09, "highest_filled_level_eV": -8.81, "orbital_gap_eV": 8.47, "zero_point_energy_kJ_per_mol": 328.3, "entropy_at_298_K_J_per_mol_K": 418, "strongest_harmonic_infrared_bands_[cm⁻¹,km/mol]": [[769, 47], [869, 298], [1104, 418], [1233, 107], [1279, 71]], "atoms_Å": "Si 0.000 0.000 0.000; C -1.658 -0.848 0.030; H -1.627 -1.730 0.674; H -1.950 -1.172 -0.971; H -2.433 -0.180 0.411; C 0.486 0.680 1.665; H -0.281 1.354 2.051; H 1.425 1.234 1.602; H 0.620 -0.129 2.386; C 1.332 -1.059 -0.757; H 1.505 -1.951 -0.150; H 1.051 -1.384 -1.761; H 2.274 -0.512 -0.829; F -0.556 1.182 -2.427; C -0.201 1.533 -1.171; F -1.146 2.396 -0.737; F 0.940 2.249 -1.286"}}, {"species": "SiMe3", "name": "trimethylsilicon", "formula": "C3H9Si", "spin": "doublet", "⟨S²⟩_in_ωB97M-V": 0.751, "starts_relaxed": {"by the learned potential": 16, "by DFT, until clearly higher": 1}, "in_PBE0-D3(BJ)": {"bonds_to_the_centre": [{"ligand": "Me", "count": 3, "distances_Å": {"Si–C": 1.879}, "bond_order": 0.93, "relaxed_force_constant_N_per_m": 273, "ligand's_intrinsic_charge_e": -0.28}], "angles_degrees": {"C–Si–C": [110]}, "centre's_charge_e": {"intrinsic": 0.85, "Bader": 2.1}, "centre's_intrinsic_spin_population": 0.89, "dipole_moment_D": 0.73, "highest_filled_level_eV": -5.2, "orbital_gap_eV": 3.71, "zero_point_energy_kJ_per_mol": 287.4, "entropy_at_298_K_J_per_mol_K": 337, "strongest_harmonic_infrared_bands_[cm⁻¹,km/mol]": [[725, 30], [860, 192], [1261, 46], [3029, 30], [3112, 22]], "atoms_Å": "Si 0.000 0.000 0.000; C 0.054 0.152 1.872; H -0.564 -0.611 2.349; H 1.072 0.048 2.250; H -0.323 1.133 2.182; C 1.090 1.308 -0.794; H 0.731 2.309 -0.529; H 1.080 1.225 -1.882; H 2.124 1.222 -0.457; C -1.767 0.159 -0.618; H -2.412 -0.603 -0.177; H -2.173 1.140 -0.350; H -1.819 0.059 -1.704"}}, {"species": "CF3", "name": "trifluoromethyl radical", "formula": "CF3", "smiles": "F[C](F)F", "spin": "doublet", "⟨S²⟩_in_ωB97M-V": 0.752}], "run_times": ["search over shapes, conformers and spins, with the learned potential OrbMol-v2, 3 runs (4 to 17 atoms): 13 to 40 s each on 4 vCPUs (AMD EPYC).", "PBE0-D3(BJ) relaxations and vibrations, in the DFT code (17 atoms): 93 s on 8 vCPUs (AMD EPYC).", "single points in four functionals, with PBE0's charges and bond orders, in the DFT code (17 atoms): 89 s on 8 vCPUs (AMD EPYC).", "PBE0-D3(BJ) relaxations and vibrations, in the DFT code, 2 runs (4 to 13 atoms): 25 to 30 s each on 4 vCPUs (AMD EPYC).", "single points in four functionals, with PBE0's charges and bond orders, in the DFT code, 2 runs (4 to 13 atoms): 10 to 47 s each on 4 vCPUs (AMD EPYC).", "CCSD(T) in a triple-zeta basis, and MP2 in a quadruple-zeta one, in the DFT code, 2 runs (13 to 17 atoms): 43 to 298 s each on 16 vCPUs (AMD EPYC).", "CCSD(T) in a triple-zeta basis, and MP2 in a quadruple-zeta one, in the DFT code (4 atoms): 17 s on 4 vCPUs (AMD EPYC).", "PBE0-D3(BJ) single points of the two unrelaxed fragments, in the DFT code (13 atoms): 7 s on 4 vCPUs (AMD EPYC)."]}